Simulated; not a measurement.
{"formula": "Cu2CdSnSe4", "space_group": "I-42m", "property": "point defect", "of": {"defect": "Tb on Cd's site"}, "method": {"name": "HSE06 supercell at one k-point, with the atoms held where r²SCAN left them after a search in PBEsol, and corrected for its size, with the 4f electrons of Tb held in the core, as many as Tb³⁺ has", "program": "VASP 6.6.1, with our DFT code for the band gap and the permittivities, and pydefect 0.10.1 for the correction", "known_error": "This sort of defect wasn't checked systematically, but donors' levels deeper than 0.1 eV were 0.3 eV from measured ones on average, and anion vacancies' 0.5 eV; any level at which the 4f shell of Tb gains or loses an electron is missing, and so is any charge that needs one; those tests had no host whose gap r²SCAN closes."}, "notes": ["The 4f electrons of Tb are held in the core, so any band edge, level or trapping that they would bring is left out.", "A shallow level's depth isn't the hybrid's own, since the model takes its mass and permittivity from the study in r²SCAN.", "The values leave out spin–orbit coupling.", "The remaining notes are on the crystal's structure and ground state.", "r²SCAN puts Cu's and Ag's filled d levels too high, so such a compound's gap is typically 0.6 to 1.1 eV too narrow, and can close."], "caution": "Some of these results are doubtful; see the notes after them.", "values": {"host_band_gap_eV": 0.61, "stable_charges": [1, 0], "transition_levels": [{"charges": "+1/0", "above_valence_band_eV": 0.61, "below_conduction_band_eV": 0.0, "kind": "shallow donor"}]}, "structure": {"cell": {"a": 5.853, "c": 11.467}, "sites": [["Cu", "4d", 0, 0.5, 0.25], ["Cd", "2a", 0, 0, 0], ["Sn", "2b", 0, 0, 0.5], ["Se", "8i", 0.2441, 0.2441, 0.3595]], "relaxed_in": "r²SCAN", "starting_structure": "a measured one from the Crystallography Open Database"}, "ground_state": {"method": "r²SCAN", "program": "our DFT code", "energy_above_hull_meV_per_atom": 7, "magnetic_order": "none"}, "notes_on_the_results": {"notes": ["Charges from +1 to −1 were calculated, in a supercell of 48 atoms whose images lie 10.9 Å apart. There, at one mean-value k-point, away from Γ, VASP relaxed nine defect structures with PBEsol, and then, with r²SCAN, the best at each charge that the defect held. A relaxation stops, often at its first step in the second functional, once it is predicted to gain under 4 meV more in the first or 8 meV in the second, and that gain is counted. One that runs out of steps may have up to 50 meV left. The size correction (after Kumagai and Oba) uses a static permittivity of 17.0 to 19.5 by axis, from our DFT code's perturbation theory with r²SCAN. That functional gives this crystal next to no gap, so the permittivity is a rough one, from a coarse k-mesh that avoids the points of high symmetry.", "VASP then ran HSE06 on two of the defect's structures and on the perfect cell, with the atoms held. Those are the states that were stable in r²SCAN or might become so, and the hybrid hasn't tested any other charge. The valence-band top is the perfect cell's highest level, moved by r²SCAN's step from its k-point to the true top, and the gap of 0.6 eV is HSE06's by our DFT code.", "As the Fermi level rises through the gap, the defect's charge goes from +1 to 0. (+1/0) is shallow: no deeper state of its electron was found, and a hydrogen-like model with a calculated band mass of 0.078 free-electron masses binds it by under 0.01 eV. No negative state was found to be stable in the gap.", "Counting from the valence-band top, the study from r²SCAN's energies, in the same gap, has (+1/0) shallow, under 0.01 eV from the conduction-band bottom by a hydrogen-like model.", "At a charge of +1, it has 4 Se at 2.76 Å, where Cd had 4 Se at 2.66 Å.", "With so narrow a gap in r²SCAN the bands are far from parabolic, so the band mass is rough, and so is a shallow level's depth. Only the nearest neighbours are listed, so longer bonds may be left out.", "In r²SCAN the crystal's bands meet or nearly do, so its step to the valence-band top is rough."]}, "run_times": {"this_property": ["Our DFT code, r²SCAN single point (8 atoms, 75 k-points): 9 s on 4 vCPUs (AMD EPYC).", "Our DFT code, HSE06 single point with band energies, 2 runs (8 atoms, 75 k-points): 44 s (bands at 2 k-points) and 60 s (bands at 3 k-points) on 16 vCPUs (AMD EPYC).", "Our DFT code, HSE06 single point (8 atoms, 75 k-points): 31 s on 16 vCPUs (AMD EPYC).", "Our DFT code, r²SCAN single point with band energies (8 atoms, 5×5×5 k-mesh, bands at 4 k-points): 32 s on 4 vCPUs (Intel Xeon).", "Our DFT code, r²SCAN DFPT permittivity and Born charges with their ground state (8 atoms, 75 k-points): 49 min on 4 vCPUs (Intel Xeon).", "Our DFT code, r²SCAN DFPT Γ-point phonons with their ground state (8 atoms, 75 k-points): 12 min on 16 vCPUs (AMD EPYC).", "pydefect, finite-size charge corrections, 9 runs: 2 to 3 s each on 4 vCPUs, summing to 21 s.", "Its runs, timed or not, include those on the perfect crystal, and the semilocal search for the defect's structures."]}}